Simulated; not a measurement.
{"property": "XPS core-level shifts at a defect", "host": "monoclinic ZrO₂", "formula": "ZrO2", "space_group": "P2_1/c", "defect": "C on a site of O next to a vacancy of O", "symbol": "C_O–v_O(0)", "charge": 0, "series": ["Core-level shifts of C in monoclinic ZrO₂", "Core-level shifts of the host's atoms around a guest on a site of O next to a vacancy of O in monoclinic ZrO₂"], "method": "Every value is calculated by DFT, and not measured, in the plane-wave PAW program VASP 6.6.1. The cell has 144 sites, on a lattice from r²SCAN in our DFT code, with one mean-value k-point, a cutoff of 410 eV and the PAW files C, O and Zr_sv. The start is the lowest state of this charge in an earlier search of many sites, shapes and spins, in r²SCAN and HSE06. Its relaxation is in the meta-GGA r²SCAN, as a closed shell. That state's bonds, charges and core levels are used to choose at most three atoms, within 5.5 Å of the defect. On that structure, r²SCAN, the screened hybrid HSE06 and the GGA PBEsol give each one's binding energy as the difference of two total energies (ΔSCF), without and with a whole core hole. Its electron leaves the cell, the valence electrons relax, and the atoms and the other core electrons are held. The hole has no spin, and there is no spin–orbit coupling. Such an energy holds a constant of the PAW file, so only its shift is given, from a reference in the same supercell. Our own code aligns each cell with the perfect one by its far atoms' core levels, and takes out the potential of a charged defect's images, as Kumagai and Oba's point charges (Phys. Rev. B 89, 195205) in the crystal's calculated static permittivity. Bader charges are from critic2, with the smooth valence density summed in the whole density's basins, so they can differ from all-electron ones. The warm-ups start from neutral atoms' density, which in a charged cell draws a harmless warning from VASP's mixer (BRMIX).", "definitions": "A positive shift is to a higher binding energy. It's that between two peaks of one sample, with one Fermi level, in the limit of few defects. A defect that moves the Fermi level also moves all the peaks together, which isn't counted. A charged defect's own potential is counted, with no screening by free carriers or by a nearby defect of the other sign. The initial-state part is from the Kohn–Sham core level in the ground state, and the screening part is the rest, which is negative where the electrons screen the hole better than at the reference. The final state is the one that an SCF with a closed shell reached, and there are no satellites, widths or intensities. Few atoms lie beside a dilute defect, so a shift doesn't show that its peak could be seen. A small v is a vacancy.", "lab_check": "This method missed its lab check, whose mark was a mean miss of 25%. On 36 shifts of a host's atom with one or two known bonds changed, r²SCAN's mean miss was 0.63 eV, or 56% of the measured shifts' mean size (59% in HSE06 and 52% in PBEsol). Of the 34 that were measured at 0.3 eV or more, it gave 33 the right sign and 1 almost no shift, but it gave the smaller shift of Si–H in silicon the wrong sign. All are lines of O, C, Si, Ge or As, so no metal's line was checked, and none was measured at a lone defect in a bulk crystal. They are of the same bond at a surface, at an interface or in a film, where its strain, screening and charge differ. Our shift was too large in 13 of the 14 where our defect was charged (mostly O–H), and too small in 15 of the 22 where it was neutral. On 6 shifts between two forms of a guest, mostly in heavily doped or implanted samples, r²SCAN's mean miss was 2.55 eV (89%), with every sign right. Most of that miss is from two shifts in SiO₂ between forms of opposite charge, which it made about 2.5 times too large.", "known_error": "In our tests in r²SCAN, a cell about twice as large moved 35 shifts at 16 charged defects by a mean 0.02 eV (1.5% of their mean size) and at most 0.08, and 12 shifts at 6 neutral ones by a mean 0.04 eV (6%) and at most 0.15, at a deep defect in silicon. A cutoff of 600 eV with harder PAW files for the light elements moved 20 shifts by a mean 0.01 eV (0.7%). Like atoms' core levels in the perfect cells differ by up to 0.04 eV, and mostly by under 0.01, so a shift of under 0.1 eV means little. Searching 61 defects again, with three times the random moves, found a lower state at 7 of their 183 stable charges (4%).", "lines": [{"line": "C 1s", "atom": "C1", "which": "the defect's own C", "neighbours_in_r²SCAN": "4 Zr at 2.09 to 2.26 Å and 1 O at 2.71 Å", "Bader_charge_in_r²SCAN_e": -1.87, "against": "the line of C_i(+4) in the same crystal", "note": "With the hole in the reference the lowest empty level lies only 0.03 eV in r²SCAN and 0.03 eV in PBEsol above the highest filled one, at this k-point. So some charge may have fallen towards that hole, or another final state may lie close by, and this shift is less sure.", "shift_eV": {"r²SCAN": -11.19, "HSE06": -11.63, "PBEsol": -10.32}, "agreement_between_methods": "The three methods agree on the sign. They span 1.31 eV, or 12% of their mean size.", "parts_in_r²SCAN_eV": {"initial_state": -9.54, "screening": -1.65}, "alignment_and_images_included_in_r²SCAN_eV": -0.73, "reference_sites_in_r²SCAN": [{"neighbours": "3 O at 1.28 to 1.29 Å and 3 Zr at 2.48 to 2.87 Å", "Bader_charge_e": 2.27}]}, {"line": "Zr 3d", "atom": "Zr2", "which": "the Zr whose bonds the defect changes most, or one of several such, which is on or near a site of its own, 2.1 Å from the nearest part of the defect", "neighbours_in_r²SCAN": "5 O at 2.07 to 2.32 Å and 1 C at 2.09 Å", "Bader_charge_in_r²SCAN_e": 2.44, "against": "the line of Zr in the perfect crystal", "shift_eV": {"r²SCAN": -1.19, "HSE06": -1.27, "PBEsol": -1.09}, "agreement_between_methods": "The three methods agree on the sign. They span 0.18 eV, or 15% of their mean size.", "parts_in_r²SCAN_eV": {"initial_state": -0.84, "screening": -0.35}, "alignment_and_images_included_in_r²SCAN_eV": -0.02, "reference_sites_in_r²SCAN": [{"neighbours": "7 O at 2.05 to 2.27 Å", "Bader_charge_e": 2.66}]}, {"line": "O 1s", "atom": "O17", "which": "of the O at and around the defect, the one with the largest initial-state shift, which is on or near a site of its own, 4.1 Å from the nearest part of the defect", "neighbours_in_r²SCAN": "4 Zr at 2.05 to 2.31 Å", "Bader_charge_in_r²SCAN_e": -1.33, "against": "the line of O on the same kind of site in the perfect crystal", "shift_eV": {"r²SCAN": 0.36, "HSE06": 0.37, "PBEsol": 0.34}, "shift_from_the_mean_line_of_all_its_sites_eV": {"r²SCAN": 0.59, "HSE06": 0.62, "PBEsol": 0.57}, "agreement_between_methods": "The three methods agree on the sign. They span 0.03 eV, or 8% of their mean size.", "parts_in_r²SCAN_eV": {"initial_state": 0.36, "screening": 0.0}, "alignment_and_images_included_in_r²SCAN_eV": -0.02, "reference_sites_in_r²SCAN": [{"is_this_atom's": true, "share": 0.5, "neighbours": "4 Zr at 2.15 to 2.27 Å", "Bader_charge_e": -1.36, "shift_from_the_mean_eV": 0.22}, {"share": 0.5, "neighbours": "3 Zr at 2.05 to 2.16 Å", "Bader_charge_e": -1.3, "shift_from_the_mean_eV": -0.22}]}], "structure_in_r²SCAN": {"shape": "One C lies 0.38 Å from a 4-fold site of O, with 4 Zr at 2.09 to 2.26 Å and 1 O at 2.71 Å. A 3-fold site of O is empty, 2.18 Å from the C. The empty site of O is of kind 2 of 2, which has 3 Zr at 2.05 to 2.16 Å in the perfect crystal. The site of O that holds C is of kind 1 of 2, which has 4 Zr at 2.15 to 2.27 Å in the perfect crystal.", "largest_force_eV_per_Å": 0.03, "triplet_above_the_closed_shell_at_this_structure_and_k_point_eV": 2.7, "nearest_and_most_shifted_atoms": {"columns": "atom, x, y and z (Å from the defect's middle), Bader charge (e), and initial-state shift (eV; C 1s, O 1s and Zr 3d) from its own site in the perfect crystal, or for one of the defect's own atoms from its reference", "rows": ["C1 0.989 0.222 0.398 -1.87 -9.54", "Zr2 -0.200 -0.938 1.668 +2.44 -0.84", "Zr3 0.325 1.447 -1.206 +2.46 -0.71", "Zr4 2.308 -1.231 -0.652 +2.56 -0.37", "Zr5 1.924 1.687 1.849 +2.55 -0.26", "Zr6 -2.899 -1.406 -0.726 +2.59 +0.20", "O7 -1.958 -1.913 1.071 -1.33 +0.20", "O8 -0.664 0.450 -2.827 -1.33 +0.15", "O9 0.890 2.927 0.246 -1.35 -0.08", "O10 -1.573 2.281 -1.309 -1.32 +0.07", "O11 -1.499 -2.698 -1.443 -1.31 +0.14", "O12 1.834 0.211 -2.229 -1.36 -0.14", "O13 0.828 -2.550 0.361 -1.35 -0.18", "O14 -1.483 0.578 2.259 -1.31 -0.06", "O15 0.899 0.159 3.218 -1.35 +0.06", "O16 -3.404 0.128 -2.082 -1.36 +0.17", "O17 -4.335 -2.465 0.275 -1.33 +0.36", "O18 -3.901 -2.407 -2.333 -1.35 +0.25", "O19 3.600 -2.835 -1.411 -1.30 -0.27", "Zr20 -3.118 -3.477 1.920 +2.66 +0.23"]}, "references": {"C_i(+4)": "One C lies between the sites, with 3 O at 1.28 to 1.29 Å and 3 Zr at 2.48 to 2.87 Å."}, "primitive_cell_Å": ["5.1534 0.0000 -0.0098", "0.0000 5.2249 0.0000", "-0.8617 0.0000 5.2606"], "supercell_matrix": [[-1, -2, -1], [1, -2, 1], [-2, 1, 1]], "nearest_image_Å": 12.5}, "run_times": ["r²SCAN relaxation in VASP, with core levels and a triplet's single point, 2 runs (143 to 145 atoms): 816 to 1,712 s each on 16 vCPUs (AMD EPYC, Intel Xeon).", "r²SCAN relaxation of the perfect cell in VASP, with core levels and Bader charges (144 atoms): 405 s on 16 vCPUs (AMD EPYC).", "r²SCAN single point in VASP, and its Bader charges in critic2, 3 runs (143 to 145 atoms): 266 to 344 s each on 16 vCPUs (AMD EPYC).", "r²SCAN single points without a core hole and with each, in VASP, from a semilocal warm-up, 4 runs (143 to 145 atoms): 577 to 807 s each on 16 vCPUs (AMD EPYC, Intel Xeon).", "HSE06 single point without a core hole, in VASP, from a semilocal warm-up, 3 runs (143 to 145 atoms): 1,114 to 1,571 s each on 16 vCPUs (AMD EPYC).", "HSE06 single point with a core hole, in VASP, from a semilocal warm-up, 7 runs (143 to 145 atoms): 910 to 1,860 s each on 16 vCPUs (AMD EPYC, Intel Xeon).", "PBEsol single points without a core hole and with each, in VASP, from a semilocal warm-up, 4 runs (143 to 145 atoms): 239 to 627 s each on 16 vCPUs (AMD EPYC).", "PBEsol single point without a core hole, in VASP, from a semilocal warm-up (144 atoms): 140 s on 16 vCPUs (AMD EPYC)."]}